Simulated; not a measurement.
{"formula": "Cs2MgSn3Se8", "space_group": "P2_12_12_1", "property": "relaxed structure and ground state", "method": {"name": "LAK", "program": "VASP 6.6.1", "in_general": "The crystal is relaxed with density functional theory in VASP, a plane-wave PAW code, using LAK, a meta-GGA functional, with spin. DFT starts from a learned potential's guess (PET-MAD or PET-OMat) where that lies near the starting structure, and from the starting structure too where the guess goes far. A few collinear magnetic orders are tried wherever a moment survives, and the relaxation keeps the starting symmetry unless such an order lowers it. All this is at 0 K, for perfectly ordered crystals, without zero-point energy, spin–orbit coupling, a Hubbard U or long-range dispersion forces. VASP gives the energies, forces and stresses, and our own optimiser moves the atoms and the cell, with the stress corrected for the finite cutoff."}, "values": {"volume_Å3_per_atom": 35.73, "density_g_per_cm3": 4.24, "formation_energy_eV_per_atom": -0.85, "band_gap_eV": 1.84, "least_direct_gap_eV": 1.86, "magnetic_order": "none"}, "structure": {"cell": {"a": 8.07, "b": 13.104, "c": 18.923}, "sites": [["Cs", "4a", 0.2356, 0.1895, 0.1562], ["Cs", "4a", 0.2469, 0.8691, 0.0534], ["Mg", "4a", 0.0169, 1.0009, 0.3459], ["Sn", "4a", 0.0067, 0.4811, 0.6513], ["Sn", "4a", 0.228, 0.4319, 0.9846], ["Sn", "4a", 0.2403, 0.4474, 0.3211], ["Se", "4a", 0.0056, 0.1108, 0.9544], ["Se", "4a", 0.0084, 0.1082, 0.7417], ["Se", "4a", 0.0269, 0.8893, 0.2325], ["Se", "4a", 0.0326, 0.8783, 0.4539], ["Se", "4a", 0.2327, 0.6241, 0.1554], ["Se", "4a", 0.2335, 0.6237, 0.9493], ["Se", "4a", 0.2454, 0.8678, 0.8507], ["Se", "4a", 0.2548, 0.6392, 0.3569]], "relaxed_in": "LAK", "starting_structure": "a measured one from the Crystallography Open Database", "before_relaxation": {"space_group": "P2_12_12_1", "cell": {"a": 7.905, "b": 12.766, "c": 18.474}, "sites": [["Cs", "4a", 0.2457, 0.1827, 0.1551], ["Cs", "4a", 0.2492, 0.8699, 0.0535], ["Mg", "4a", 0.0204, 0.9972, 0.3473], ["Sn", "4a", 0.0065, 0.482, 0.6519], ["Sn", "4a", 0.2327, 0.4298, 0.9848], ["Sn", "4a", 0.2371, 0.4483, 0.3198], ["Se", "4a", 0.0085, 0.1151, 0.9523], ["Se", "4a", 0.0126, 0.1069, 0.7389], ["Se", "4a", 0.027, 0.8819, 0.2333], ["Se", "4a", 0.0344, 0.8746, 0.458], ["Se", "4a", 0.2313, 0.6232, 0.1569], ["Se", "4a", 0.2395, 0.6228, 0.9497], ["Se", "4a", 0.2435, 0.8651, 0.8513], ["Se", "4a", 0.2442, 0.6418, 0.3559]]}}, "measured": ["Measured at an unlisted temperature: a = 7.905 Å, b = 12.766 Å and c = 18.474 Å (Morris et al., Chemistry of Materials, 2013; COD 4001811). The relaxed volume is 7.3% larger. In the measured cell, the relaxed fractional coordinates put every atom within 0.12 Å of its measured place."], "notes_on_the_results": {"notes": ["Relaxed Cs₂MgSn₃Se₈: space group P2_12_12_1, 56 atoms in the primitive cell, 35.73 Å³ per atom, 4.24 g/cm³", "Neighbours: Cs1 has 10 Se at 3.76 to 4.52 Å [1 more Se at 4.70 Å]. Cs2 has 9 Se at 3.75 to 4.20 Å. Mg has 4 Se (2 at 2.58 and 2 at 2.60 Å) [MgSe₄ tetrahedron, angles 99 to 116°]. Sn1, Sn2 and Sn3 have 4 Se at 2.50 to 2.63 Å [SnSe₄ tetrahedron, angles 96 to 117°]. Se1 and Se6 have 2 Sn at 2.58 to 2.63 Å (84 to 100° apart) and 3 Cs at 3.77 to 4.37 Å. Se2 and Se8 have 2 Sn at 2.57 to 2.62 Å (84 to 98° apart) and 2 Cs at 3.95 to 4.17 Å. Se3 has 1 Sn at 2.50 Å, 1 Mg at 2.60 Å and 3 Cs (1 at 3.84, 1 at 3.97 and 1 at 4.52 Å). Se4 has 1 Sn at 2.50 Å, 1 Mg at 2.60 Å and 3 Cs (1 at 3.89, 1 at 4.20 and 1 at 4.35 Å). Se5 has 1 Sn at 2.52 Å, 1 Mg at 2.58 Å and 1 Cs at 3.75 Å. Se7 has 1 Sn at 2.52 Å, 1 Mg at 2.58 Å and 2 Cs at 3.76 and 3.84 Å. The shortest Sn–Sn distance is 3.48 Å and Mg–Sn 3.85 Å.", "Formation energy: −0.850 eV per atom, from bcc Cs (space group Im-3m), hcp Mg (space group P6_3/mmc), grey Sn (space group Fd-3m) and trigonal Se (space group P3_121).", "Magnetism: no moments survive from a start with parallel spins.", "Band gap (LAK): 1.84 eV, indirect, from a point near k = (0, 0.33, 0) to Γ. At their nearest, the two edges' k-points lie 0.16 Å⁻¹ apart. The least direct gap is 1.86 eV, at Γ. Here k is in the reciprocal axes of the conventional cell."]}, "run_times": {"this_calculation": ["The learned potential PET-MAD, first guess at the structure, which DFT may not use (56 atoms): 27 s on 4 vCPUs (AMD EPYC).", "VASP, LAK single point (56 atoms, 4 k-points, spin-polarised, light settings): 38 min on 16 vCPUs (AMD EPYC).", "The learned potential PET-OMat, finite-difference Hessian to precondition DFT's relaxation, 3 runs (56 atoms): 14 to 22 s each on 4 vCPUs, summing to 57 s.", "VASP, LAK relaxation, 2 runs (56 atoms, 4 k-points): 80 min (5 steps) and 99 min (6 steps) on 16 vCPUs (AMD EPYC).", "VASP, LAK relaxation (56 atoms, 12 k-points, 3 steps): 67 min on 32 vCPUs (Intel Xeon).", "VASP, LAK single point with band energies (56 atoms, 6 k-points, bands at 39 k-points): 2.3 h on 16 vCPUs (AMD EPYC).", "Together these used 131 vCPU-hours."]}}